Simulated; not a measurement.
{"material": "amorphous Al₅₈Sr₂₂Hf₂₀ oxide", "nominal_atomic_percent": {"Al": 23.29, "Hf": 8.03, "O": 59.84, "Sr": 8.84}, "how_its_cells_were_made": "The learned potential PET-MAD-S 1.6 cooled 6 melts of about 100 atoms (starting temperature 3600 to 4200 K) at 80 to 92 K/ps, with its pressure corrected to DFT's, to 45% of their starting temperature, and then to 300 K in a few ps. VASP, in r²SCAN+rVV10 without spin, then relaxed each glass's atoms and volume at 0 K. Springs kept the hot anions from pairing. So fast a quench leaves more disorder than a real glass has, and the composition may really crystallise or unmix.", "cells": 6, "density": {"method": "The volume that VASP's r²SCAN+rVV10 gave after the learned potential's quench.", "known_error": "It was 4% from the measured density (root mean square) in 45 oxide glasses and dense films.", "g_per_cm3": 4.81}, "thermal_conductivity": {"method": "Calculated by the harmonic theory of Allen and Feldman, in r²SCAN+rVV10 without spin, by our plane-wave PAW DFT code. That relaxed each cell's atoms again at its volume, to 0.003 eV/Å, and found its force constants by perturbation theory, at 500 eV and Γ. They were interpolated to 4×4×4 wavevectors, with the long-ranged forces of the Born charges. A mode's diffusivity sums its couplings to the others by the heat flux, and we gave that sum's delta function a Gaussian's standard deviation of 1.2 to 1.3 meV, which is four spacings of the lower half of the modes. The modes have Bose–Einstein statistics, and the structure is frozen at every temperature. Anharmonicity, the long free paths of sound waves, any electrons' heat and a film's interfaces are left out.", "known_error": "It usually reads low, and it failed its check on films. For about 55 bulk oxide glasses at room temperature, it gave a median 0.8 of the measured value, and 0.65 to 1.1 for eight in ten. About a quarter of those were measured as diffusivities, which we multiplied by our own heat capacities. For 19 oxide and nitride films the median was 0.8 too, but that range was 0.5 to 1.6, and it predicted the changes between one laboratory's films no better than assuming none. In–Zn and In–Ga–Zn oxides read 0.45 to 0.75, and no oxide of Hf or Zr could be checked. Other temperatures are nearly unchecked, and the cold values can be much lower still, as Si₃N₄'s was at 100 K.", "numerical_tests": "In tests on three to fourteen oxide cells each, other k-points, a higher cutoff or HSE06 moved the value at 300 K by under 2%. Twice the atoms moved Al₂O₃'s by 2%, and SiO₂'s by −1 ± 8%. VASP's force constants, with our own sum, agreed within 3% in two cells.", "at_300_k_w_per_m_k": 0.808, "its_standard_error_over_the_cells": 0.02, "by_cell_at_300_k_w_per_m_k": {"1": 0.879, "2": 0.82, "3": 0.753, "4": 0.788, "5": 0.815, "6": 0.795}, "thermal_diffusivity_at_300_k_mm2_per_s": 0.361, "by_temperature_w_per_m_k": {"100 K": 0.389, "150 K": 0.547, "200 K": 0.662, "250 K": 0.747, "300 K": 0.808, "400 K": 0.888, "500 K": 0.935, "600 K": 0.963}}, "minimum_thermal_conductivity": {"method": "Cahill and Pohl's formula, for comparison, with the speeds of sound from Voigt's averages of VASP's r²SCAN+rVV10 elastic constants. For those a learned potential proposed how the ions follow a strain.", "known_error": "For about 75 oxides and nitrides, the value at 300 K was a median 1.0 times the measured one, and 0.7 to 1.6 for eight in ten. Such cells' Young's moduli average about a fifth under the measured ones, so the speeds are probably a tenth low.", "longitudinal_and_transverse_speeds_km_per_s": [5.46, 2.93], "at_300_k_w_per_m_k": 1.0, "at_high_temperature_w_per_m_k": 1.1}, "thermodynamics": {"method": "Our harmonic sums over the same r²SCAN+rVV10 modes of our DFT code, at constant volume.", "known_error": "They weren't checked against measurements. They leave out anharmonicity, expansion, the glass transition and the configurational entropy.", "heat_capacity_j_per_g_k": {"100 K": 0.184, "150 K": 0.279, "200 K": 0.357, "250 K": 0.418, "300 K": 0.466, "400 K": 0.53, "500 K": 0.569, "600 K": 0.593}, "vibrational_entropy_at_300_k_j_per_k_and_mole_of_atoms": 18.0, "zero_point_energy_mev_per_atom": 77.5}, "vibrations": {"method": "Our sums over the same harmonic r²SCAN+rVV10 modes and Allen–Feldman diffusivities of our DFT code, with the cells pooled. A participation ratio is 1 where all atoms share a mode's energy equally.", "known_error": "They weren't checked against measurements. In four cells of various glasses, VASP's wavenumbers agreed within about 5 cm⁻¹ (root mean square). So small a cell describes the lowest band poorly, and overstates a localised mode's participation ratio.", "columns": ["per cent of the modes", "their mean diffusivity in mm²/s", "per cent of the conductivity at 300 K", "their mean participation ratio at Γ", "per cent of the infrared intensity at Γ, by the Born charges of every cell"], "by_wavenumber_per_cm": {"0 to 50": [1.5, 0.885, 5.1, 0.11, 0.2], "50 to 100": [6.9, 0.51, 13.6, 0.18, 0.9], "100 to 150": [8.5, 0.419, 13.5, 0.23, 1.6], "150 to 200": [7.6, 0.392, 11.1, 0.38, 2.9], "200 to 250": [7.4, 0.378, 9.9, 0.45, 3.7], "250 to 300": [7.5, 0.378, 9.6, 0.45, 4.2], "300 to 350": [7.2, 0.369, 8.6, 0.42, 5.4], "350 to 400": [6.9, 0.337, 7.0, 0.4, 6.4], "400 to 450": [5.9, 0.312, 5.2, 0.39, 5.1], "450 to 500": [5.1, 0.274, 3.6, 0.33, 6.1], "500 to 550": [4.6, 0.245, 2.7, 0.3, 5.4], "550 to 600": [4.5, 0.23, 2.2, 0.27, 8.0], "600 to 650": [4.6, 0.21, 1.9, 0.26, 7.9], "650 to 700": [4.2, 0.215, 1.6, 0.25, 8.8], "700 to 750": [4.2, 0.207, 1.4, 0.22, 9.5], "750 to 800": [3.8, 0.201, 1.1, 0.19, 8.0], "800 to 850": [4.0, 0.222, 1.1, 0.18, 7.8], "850 to 900": [3.0, 0.219, 0.7, 0.16, 4.5], "900 to 950": [2.0, 0.179, 0.3, 0.11, 2.5], "950 to 1000": [0.7, 0.127, 0.1, 0.04, 1.2]}}, "dielectric_response": {"method": "Perturbation theory in r²SCAN+rVV10 by our DFT code, on a shifted 2×2×2 mesh, with the ions' part from the harmonic modes at Γ. One soft mode can dominate that part in a cell, so these are medians over every cell.", "known_error": "These weren't themselves checked against measurements. In 356 oxide cells both constants were a median 2% above those of a method in VASP, whose static constant erred by about 25% against measured oxides. That one was 1.6 to 1.8 times too high for five of nine films with much La or Zr, and only 0.4 to 0.6 of the four highest measured constants, those of Nb₂O₅, SrTa₂O₆, LaLuO₃ and a bismuth borate.", "electronic_dielectric_constant": 3.08, "static_dielectric_constant": 11.6, "mean_born_charges_e": {"Al": 2.69, "Hf": 4.45, "O": -2.01, "Sr": 2.47}}, "run_times": ["r²SCAN+rVV10 relaxation, perturbation theory with a field and Allen–Feldman sums in our DFT code, 6 runs (95 to 102 atoms): 464 to 676 s each on 16 vCPUs (AMD EPYC)."]}